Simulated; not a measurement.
{"formula": "YBi2S4Cl", "space_group": "C2/m", "property": "relaxed structure and formation energy", "method": {"name": "r²SCAN+rVV10", "program": "dft", "known_error": "On layered crystals in our tests, it missed measured formation enthalpies by 0.08 eV per atom and volumes by 1.9% on average. Its competing phases and elements may have used any of our builds. Put on one zero, their energies agreed within 0.13 meV per atom in nine of ten, but about one magnetic run in fifty ended in another state."}, "notes": ["A learned potential took the relaxation's first steps, and DFT finished it. No distortion of lower symmetry was looked for, except any that an order of spins or orbitals brings, so the crystal may be unstable against one.", "The values with spin–orbit coupling rest on a further run, with no atom moved. All the others leave it out. In our tests on four compounds of Pb, formation energies lay 0.12 eV per atom below measured enthalpies on average without the coupling, and 0.03 below with it.", "The hull is built from a list of measured and predicted phases of these elements, in the same method. Most of those were relaxed by a learned potential and then loosely by DFT, which in a few left the potential's cell as it was.", "In our tests the cohesive energies of 22 transition metals missed by 0.4 eV per atom on average, and a compound carries its elements' errors in proportion.", "Without spin–orbit coupling, which lowers free atoms of Tl, Pb, Bi and Po, the cohesive energy is too high.", "A label such as S1 counts that element's sites, in the structure's order.", "Our list of phases has no other structure of this formula, so none was compared.", "Without spin–orbit coupling, the gap in r²SCAN+rVV10 of a compound of Pb, Bi or Po can be far wider than the real one, as it is in PbTe and Bi₂Te₃.", "With spin–orbit coupling a gap in r²SCAN+rVV10 is usually too narrow, so it needn't be nearer the real one than the gap without."], "values": {"formation_energy_eV_per_atom": -1.2, "energy_above_hull_meV_per_atom": 43, "cohesive_energy_eV_per_atom": 4.08, "band_gap_eV": 2.0, "gap_is_direct": false, "least_direct_gap_eV": 2.26, "density_g_per_cm3": 5.76, "volume_Å3_per_atom": 24.17, "magnetic_order": "none", "formation_energy_with_spin_orbit_eV_per_atom": -1.117, "band_gap_with_spin_orbit_eV": 1.54, "least_direct_gap_with_spin_orbit_eV": 1.78, "dimensions_of_bonding": 2, "is_polar": false, "nearest_neighbours_Å": {"Bi–S": 2.68, "Y–S": 2.71, "Bi–Cl": 3.2}, "neighbours": {"Y": "6 S (2 at 2.71 and 4 at 2.73 Å) [YS₆ octahedron, angles 84 to 96°]", "Bi": "6 S (3 at 2.68 to 2.75 and 3 at 3.12 to 3.17 Å) and 2 Cl at 3.20 Å", "S1": "3 Bi (2 at 2.68 and 1 at 3.12 Å) and 1 Y at 2.71 Å", "S2": "2 Y at 2.73 Å and 3 Bi (1 at 2.75 and 2 at 3.17 Å)", "Cl": "4 Bi at 3.20 Å"}, "shortest_distances_of_other_pairs_Å": {"Y–Y": 3.96, "Bi–Bi": 3.96}, "lowest_mixture_of_other_formulas": [{"formula": "Bi2S3", "space_group": "Pnma", "share_of_atoms": 0.625, "formation_energy_eV_per_atom": -0.454, "structure_is_from": "the Materials Project"}, {"formula": "YSCl", "space_group": "P2_1/c", "share_of_atoms": 0.375, "formation_energy_eV_per_atom": -2.559, "structure_is_by_analogy": true}], "energy_above_that_mixture_meV_per_atom": 43}, "structure": {"cell": {"a": 12.701, "b": 3.965, "c": 8.414, "beta": 114.09}, "sites": [["Y", "2a", 0, 0, 0], ["Bi", "4i", 0.2065, 0, 0.7189], ["S", "4i", 0.1669, 0, 0.3282], ["S", "4i", 0.3713, 0, 0.0549], ["Cl", "2d", 0, 0.5, 0.5]], "relaxed_in": "r²SCAN+rVV10", "before_relaxation": {"source": "a calculated one from the Open Quantum Materials Database", "space_group": "C2/m", "cell": {"a": 12.877, "b": 3.974, "c": 8.754, "beta": 115.98}, "sites": [["Y", "2a", 0, 0, 0], ["Bi", "4i", 0.2061, 0, 0.7284], ["S", "4i", 0.1721, 0, 0.3229], ["S", "4i", 0.3739, 0, 0.0567], ["Cl", "2d", 0, 0.5, 0.5]]}}, "notes_on_the_results": {"notes": ["Through its 6 S, Y shares edges with 2 Y and 6 Bi, and corners with 6 Bi. Through its 6 S and 2 Cl, Bi shares faces with 2 Bi, edges with 3 Y and 5 Bi, and corners with 3 Y and 2 Bi.", "The strongest bonds, judged by their lengths, form layers, and the shortest contact between those is Bi–S at 3.12 Å. The longer bonds between the layers would make it count as three-dimensional if all were about 0.1 Å shorter, so calling it layered says little about how firmly the layers hold.", "The formation energy is relative to hcp Y (ferromagnetic in r²SCAN+rVV10, unlike the real metal; the moments lower that metal by about 40 meV per Y atom), rhombohedral Bi, orthorhombic S₈ and Cl₂ molecules.", "No moments survive from a start with parallel spins.", "The band gap is indirect, from Γ to the zone-boundary point k = (1, 0, 0). The least direct gap lies at the zone-boundary point k = (1, 0, 0). Here k is in the reciprocal axes of the conventional cell."]}, "run_times": {"relaxation_and_ground_state": ["The learned potential PET-MAD, first guess at the structure, which DFT may not use (8 atoms): 10 s on 4 vCPUs (AMD EPYC).", "r²SCAN+rVV10 single point, 2 runs (8 atoms): 9 s (36 k-points) and 14 s (60 k-points, spin-polarised) on 4 vCPUs (Intel Xeon).", "r²SCAN+rVV10 relaxation, 2 runs (8 atoms): 10 s (225 k-points, 6 steps) and 12 s (60 k-points, 9 steps) on 16 vCPUs (Intel Xeon).", "r²SCAN+rVV10 single point with band energies (8 atoms, 60 k-points, bands at 87 k-points): 6 s on 16 vCPUs (Intel Xeon).", "r²SCAN+rVV10 single point with band energies (8 atoms, 60 k-points, bands at 10 k-points): 10 s on 4 vCPUs (Intel Xeon).", "r²SCAN+rVV10+SOC single point with band energies, 2 runs (8 atoms, 36 k-points): 7 s (with a search for the band edges over many further k-points) and 9 s (bands at 11 k-points) on 16 vCPUs (Intel Xeon).", "Together these used 15 vCPU-minutes."]}}